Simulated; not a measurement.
{"property": "adsorption energy", "adsorbate": "Cl", "adsorbate_name": "chlorine atom", "adsorbate_formula": "Cl", "surface": "bare rutile GeO₂(110)", "series": ["Adsorption of single atoms on bare rutile GeO₂(110), changing the element", "Adsorption of Cl on the bare (110) faces of rutile oxides, changing the metal"], "definition": "The energy of the slab with one adsorbate, less those of the relaxed clean slab and the free adsorbate, so that a negative one means binding. It has no zero-point, thermal or spin–orbit term.", "method": "Plane-wave PAW DFT, with a dipole correction and Gaussian smearing of 0.01 eV, extrapolated to none. r²SCAN+rVV10 relaxed the slabs at a cutoff of 570 eV with the Γ point. rev-vdW-DF2, RPBE-D3, HSE06-D3 and ωB97M-V are self-consistent single points on those structures, at 510 eV (570 for ωB97M-V). D3 is the dftd3 library's, with zero damping for RPBE and Becke–Johnson damping for HSE06. The free adsorbate is in a box, at Γ. The DFT code's cutoffs are the middle of a smooth edge, and its single points have its search for lower electronic states. Its runs with the adsorbate are spin-polarised, with the total moment held.", "slab": "The slab was cut from the bulk crystal, with 4 trilayers, of which the lowest 2 are held. Its back is bare and relaxed. Its cell has 96 O and 48 Ge, and one adsorbate on one side, which is 0.93 per nm².", "search": "The learned potential PET-MAD with D3 proposed poses from 64 starts and 8 further moves. DFT took a few steps in 4 trials, and went on to relax 1. The search didn't look for reactions with the surface or for sites beneath it, which may lie lower. Starts were put in contact, so a barrier may lie between the gas and a structure here.", "known_errors": "Against 25 measured energies of small molecules on bare MgO, TiO₂ and ZnO, r²SCAN+rVV10 passed our check. It missed them by 0.12 eV on average (20% of their mean), always binding too strongly, and changes between like cases by 0.08 eV (23%). The other methods' errors in the energies were 9% in rev-vdW-DF2, 17% in RPBE-D3, 24% in HSE06-D3 and 19% in ωB97M-V. None of those adsorbates had Cl, so this case counts as unchecked. In 76 adsorptions of molecules on silicon and, less often, its oxide and nitride, mostly weak ones, the mean differences from our values corrected to CCSD(T) were 8% (0.05 eV) for r²SCAN+rVV10, 10% for rev-vdW-DF2, 12% for ωB97M-V, 15% for RPBE-D3 and 17% for HSE06-D3. In 70 random cases, two searches that were at least as thorough as this one differed by over 0.05 eV in five (by up to 1.2 eV, or about 50%), and in a sixth only one of them found a minimum with the molecule whole. So a lower structure is missed in a few per cent or more. In 25 cases, 1.3 to 2 times the area moved the energy by 0.02 eV on average (1%), and 0.19 at most. In 27 cases on nine crystalline faces, a slab half as thick again moved it by 0.01 eV on average (1%) and 0.08 at most, but on rutile TiO₂(110) the thickness moved it by up to 0.3 eV (12%).", "notes": ["Binding on this face changes with the number of layers. On the bare slab, split water is bound about 0.1 eV (7%) more weakly than with five or six."], "adsorption_energy_eV": {"r²SCAN+rVV10": -1.21, "rev-vdW-DF2": -1.2, "RPBE-D3": -1.03, "HSE06-D3": -0.98, "ωB97M-V": -0.75}, "the_same_from_half_of_Cl2_eV": {"r²SCAN+rVV10": 0.1, "rev-vdW-DF2": 0.21, "RPBE-D3": 0.27, "HSE06-D3": 0.33, "ωB97M-V": 0.5}, "in_r²SCAN+rVV10": {"geometry": {"about": "A bond here is a distance within 0.4 Å of the sum of two covalent radii, or 0.3 Å with H.", "binding": "It is bonded to 1 Ge of the surface.", "bonds_to_the_surface": {"adsorbate Cl to surface Ge (which had bonds to 5 O)": {"ang": [2.35], "bond_index_ICOBI": [0.55]}}, "height_of_its_lowest_Cl_over_the_outermost_O_ang": 0.97, "largest_move_in_the_slab_but_for_H_ang": {"O": 0.24}, "shortest_distance_to_its_periodic_images_ang": 10.62}, "parts_of_the_energy_eV": {"straining_the_slab": 0.91, "joining_the_two_in_those_shapes": -2.12}, "rVV10's_term_within_the_whole_eV": -0.19, "bader_charges_e": {"net_on_the_adsorbate's_atoms": -0.26, "at_its_closest_bonds_before_and_after": {"surface Ge (which had bonds to 5 O)": [2.53, 2.49]}}, "shift_of_the_vacuum_level_on_adsorption_eV": -0.1, "moments_muB": {"free_adsorbate": 1.0, "clean_slab": 0.0, "slab_with_the_adsorbate": 1.0, "of_which_on_the_adsorbate_by_hirshfeld": 0.46, "largest_on_an_atom_of_the_slab": {"O": 0.47}}, "vibrations": {"about": "Harmonic and unscaled. The slab is fixed but for atoms bonded to the adsorbate (unless 6.5 or more times as heavy as their partner), so some modes are partly the slab's. The zero-point change is with all of it fixed. The adsorbed list has only modes with over 12% of their kinetic energy on the adsorbate. Modes against the surface are rough, and those under 100 cm⁻¹ aren't listed.", "adsorbed_per_cm": [286], "change_of_zero_point_energy_on_adsorption_eV": 0.03}, "structure": {"about": "In Å, from the slab's nearest atom, with z along the outward normal.", "cell_ang": [[10.619, 0.0, 0.0], [3.333, 10.083, 0.0], [0.0, 0.0, 29.0]], "adsorbate": ["Cl 0.38 -0.52 2.26"], "nearest_atoms_of_the_slab": ["Ge 0.00 0.00 0.00", "O 1.73 -2.39 1.29", "O 1.89 -0.06 -0.10", "O -0.54 -1.81 -0.10", "O -1.88 0.09 0.15", "O 0.50 1.81 0.15", "Ge 2.98 -1.58 0.13", "Ge 0.57 -3.33 0.13", "Ge -2.37 -1.65 -0.20", "Ge 2.31 1.73 -0.20", "O -0.55 -4.14 1.26", "O 4.10 -0.78 1.26"]}}, "orbital_levels_from_the_vacuum_eV": {"about": "A thin slab's edges differ from a thick crystal's, and may be those of either face. An empty level within 1.2 eV of the vacuum is left out.", "r²SCAN+rVV10": {"clean_slab_over_the_whole_zone": {"highest_filled": -8.26, "lowest_empty": -5.97}, "free_adsorbate": {"highest_filled": -8.41, "lowest_empty": -7.13}, "with_the_adsorbate_on_the_mesh": {"highest_filled": -8.19, "lowest_empty": -7.2, "shares_of_those_on_the_adsorbate": [0.0, 0.45]}}, "HSE06": {"clean_slab_over_the_whole_zone": {"highest_filled": -9.12, "lowest_empty": -5.63}, "free_adsorbate": {"highest_filled": -9.18, "lowest_empty": -6.64}, "with_the_adsorbate_on_the_mesh": {"highest_filled": -9.06, "lowest_empty": -6.77, "shares_of_those_on_the_adsorbate": [0.0, 0.45]}}}, "runs_below": "They are those on the slab with its adsorbate, and any that ran out of memory. The references' had like inputs, and are left out with their warnings. The first steps were stopped after six on purpose, which the DFT code can call a failure.", "run_times": ["search for poses with the learned potential PET-MAD-S 1.6.0 and D3 (145 atoms): 475 s on 16 vCPUs (Intel Xeon).", "r²SCAN+rVV10 first steps from several poses in the DFT code (145 atoms): 656 s on 8 vCPUs (AMD EPYC).", "r²SCAN+rVV10 relaxation (145 atoms): 273 s on 8 vCPUs (AMD EPYC).", "r²SCAN+rVV10 forces at displaced structures, for vibrations, in the DFT code (145 atoms): 547 s on 8 vCPUs (AMD EPYC).", "r²SCAN+rVV10 single point (145 atoms): 332 s on 8 vCPUs (AMD EPYC).", "rev-vdW-DF2 and RPBE single points (145 atoms): 241 s on 8 vCPUs (AMD EPYC).", "HSE06 single point (145 atoms): 23 s on one H200.", "ωB97M-V single point (145 atoms): 55 s on one H200."]}